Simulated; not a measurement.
{"formula": "Al7Te10", "space_group": "R32", "property": "band gap under pressure", "method": {"name": "r²SCAN+rVV10, from cells of slightly less and more volume with the shape and atoms relaxed, at 0 K", "program": "dft", "known_error": "In our tests of r²SCAN on nine mostly stiff crystals without moments, the gap's dE/d ln V was on average 1.0 eV from the measured one and its dE/dP 7 meV per GPa, though a soft crystal's error per GPa can be many times that."}, "notes": ["The slopes leave out spin–orbit coupling, which can change them.", "The remaining notes are on the crystal's structure and ground state.", "The gap in r²SCAN+rVV10 is typically 20 to 30% too narrow, by our tests."], "structure": {"cell": {"a": 14.497, "c": 18.019}, "sites": [["Al", "6c", 0, 0, 0.0717], ["Al", "18f", 0.0048, 0.5905, 0.7487], ["Al", "18f", 0.0783, 0.8847, 0.2698], ["Te", "6c", 0, 0, 0.3294], ["Te", "9d", 0.4152, 0, 0], ["Te", "9e", 0.8255, 0, 0.5], ["Te", "18f", 0.0319, 0.5647, 0.3938], ["Te", "18f", 0.0574, 0.1919, 0.1289]], "relaxed_in": "r²SCAN+rVV10", "starting_structure": "a calculated one from the Materials Project"}, "values": {"gap_slope_with_pressure_meV_per_GPa": 50.7, "gap_slope_with_log_volume_eV": -1.19, "least_direct_gap_slope_with_log_volume_eV": -1.77, "hydrostatic_bulk_modulus_GPa": 23.5}, "ground_state": {"method": "r²SCAN+rVV10", "program": "dft", "energy_above_hull_meV_per_atom": 0, "band_gap_eV": 1.73, "band_gap_with_spin_orbit_eV": 1.65, "magnetic_order": "none"}, "notes_on_the_results": {"notes": ["With 2% less and more volume (steps of 0.02 in ln V), and the shape and atoms relaxed, the pressure changes by +0.50 and −0.44 GPa, which is a bulk modulus of 23.5 GPa. Each 1% of volume changes a by 0.39% and c by 0.23%.", "The r²SCAN+rVV10 gap changes by +21 meV when squeezed and by −26 meV when stretched, so dE/d ln V is −1.19 eV and dE/dP is 50.7 meV per GPa.", "The least direct gap changes by +34 meV when squeezed and by −37 meV when stretched, so its dE/d ln V is −1.77 eV and its dE/dP is 75.4 meV per GPa."]}, "run_times": {"this_property": ["r²SCAN+rVV10 relaxation in a fixed cell, 5 runs (34 atoms, 50 k-points): from 34 s (1 step) to 98 s (6 steps) on 16 vCPUs (AMD EPYC), summing to 5.7 min.", "r²SCAN+rVV10 single point with band energies, 3 runs (34 atoms, 3×3×3 k-mesh, bands at 27 k-points): 37 to 70 s each on 16 vCPUs (AMD EPYC), summing to 2.4 min.", "Together these used 2.2 vCPU-hours."]}}